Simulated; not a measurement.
{"formula": "BaRu2Xe5F22", "space_group": "Fmmm", "property": "orbital make-up of the electronic states", "method": {"name": "r²SCAN, with Löwdin's projections of the states", "program": "our DFT code", "known_error": "In our tests on 61 crystals, our DFT code and VASP agreed within 0.05 eV on a centre and 1 point on a share nine times in ten, but another choice of orbitals often changes a share by 10 to 60% of itself, and typically moves a centre by 0.1 eV, or by 0.3 for an early metal's d and 0.7 for a metal's p."}, "notes": ["Our DFT code projects the states on free atoms' orbitals, made orthogonal by Löwdin's method, and our own script averages over energy, so counts and shares are approximate.", "A shell's centre is the mean energy of the middle 80% of its filled states, over all its element's atoms, and its marks are the means around their 10% and 90% points. Its count includes its share of the bonds, so a formally empty shell has one too.", "What a shell has below the lowest energy that is counted, as in the 2s bands of N, O and F, is left out, so its count can be short.", "Energies are from the valence-band top, and states are counted down to −12 eV, or −17 for Ba 5p. A shell may have gaps between its marks, so its centre is a mean and needn't be a level. Weight in a distant band can pull a mark far out, and the centre too.", "The shares of the highest filled and the lowest empty state are means over any states that are degenerate with them. Those within 0.3 eV can differ, since a flatter band nearby can outweigh that state.", "The rest of the states lies in shells that aren't named, such as most elements' outer s, or in no orbital, as between the atoms. Most metals' empty p shells aren't projected on, so their neighbours' counts and shares take in part of that weight.", "The empty d shell of Ba is projected on for the shares, and not for the counts.", "The d shell of Ba is wide enough to take in part of the neighbours' states, so its weight in the filled states can be too high.", "These states are calculated without spin–orbit coupling, which would split Ba 5p and Xe 5p.", "The remaining notes are on the crystal's structure and ground state.", "The magnetic orders were compared without spin–orbit coupling, which is strong on Ru, and can change which is lowest.", "r²SCAN can choose the wrong magnetic order, or give one to a crystal that really has none."], "caution": "The crystal's structure or ground state is in some doubt; see the notes after the results.", "values": {"filled_shells": {"Ba 5p": {"electrons_per_atom": 6.0, "centre_eV": -9.71, "lower_mark_eV": -9.8, "upper_mark_eV": -8.5}, "Ru 4d": {"electrons_per_atom": 5.2, "centre_eV": -4.24, "lower_mark_eV": -6.1, "upper_mark_eV": -0.1}, "Xe 5p": {"electrons_per_atom": 4.6, "centre_eV": -2.53, "lower_mark_eV": -5.6, "upper_mark_eV": -0.6}, "F 2p": {"electrons_per_atom": 5.5, "centre_eV": -2.87, "lower_mark_eV": -5.4, "upper_mark_eV": -1.2}}, "shares_within_0.3_eV_of_the_valence_band_top_percent": {"F 2p": 53, "Ru 4d": 39, "Xe 5p": 7, "the rest": 2}, "shares_within_0.3_eV_of_the_conduction_band_bottom_percent": {"Ru 4d": 66, "F 2p": 31, "the rest": 2}, "shares_of_the_highest_filled_state_percent": {"F 2p": 52, "Ru 4d": 35, "Xe 5p": 11, "the rest": 2}, "shares_of_the_lowest_empty_state_percent": {"Ru 4d": 65, "F 2p": 29, "Xe 5p": 2, "Ba 5d": 1, "the rest": 2}, "other_spins_edge_below_the_valence_band_top_eV": 0.22, "other_spins_edge_above_the_conduction_band_bottom_eV": 1.12, "top_and_bottom_have_opposite_spins": true}, "structure": {"cell": {"a": 12.15, "b": 13.731, "c": 13.65}, "sites": [["Ba", "4a", 0, 0, 0], ["Ru", "8d", 0.25, 0, 0.25], ["Xe", "4b", 0, 0, 0.5], ["Xe", "8c", 0, 0.25, 0.25], ["Xe", "8e", 0.25, 0.25, 0], ["F", "8h", 0, 0.3539, 0], ["F", "16m", 0, 0.1784, 0.121], ["F", "16n", 0.1232, 0, 0.1717], ["F", "16o", 0.1857, 0.1149, 0], ["F", "32p", 0.1862, 0.0961, 0.3279]], "relaxed_in": "r²SCAN", "starting_structure": "a calculated one from the Materials Project"}, "ground_state": {"method": "r²SCAN", "program": "our DFT code", "energy_above_hull_meV_per_atom": 0, "magnetic_order": "ferromagnetic", "kind_of_order_is_decided_in_this_method": false}, "notes_on_the_results": {"notes": ["The highest energy at which Ba 5p holds most of the states is −9.59 eV, and the next band begins 3.15 eV above that.", "The remaining notes are on the crystal's structure and ground state.", "The magnetic order is undecided, since the lowest states are too close to rank with confidence.", "The gap depends on the order: in r²SCAN and on the same k-points, another state, with opposed spins and no net moment, has a gap that is 0.06 eV wider.", "Without a U, the gap in r²SCAN of a compound with moments on an open d shell can be several times too narrow."]}, "run_times": {"this_property": ["Our DFT code, r²SCAN single point with density of states, 2 runs (30 atoms, 4×4×4 k-mesh, 8×8×8 k-mesh for the density of states, spin-polarised): 2.1 min each on 16 vCPUs (AMD EPYC).", "Of these, the runs added for the analysis of the shells (methods run: r²SCAN) used 34 vCPU-minutes.", "Of these, the runs added for the analysis of the band edges (methods run: r²SCAN) used 33 vCPU-minutes.", "A calculation may also rest on runs that weren't added for it."]}}